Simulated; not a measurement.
{"formula": "V2MoFe", "space_group": "P4/mmm", "property": "magnetic ground state among collinear orders", "method": {"name": "r²SCAN", "program": "dft", "known_error": "On metals of V to Ni other than oxides and halides in our tests, it told rightly whether a magnet has a net moment or is an antiferromagnet in 82 of 96, made strong magnets' net moments 14% too large on average, and gave moments to 13 of 22 that have no magnetic order. Its competing phases and elements may have used any of our builds. Put on one zero, their energies agreed within 0.13 meV per atom in nine of ten, but about one magnetic run in fifty ended in another state."}, "notes": ["The moments are spins alone, and a site's is that within a sphere whose radius is about 0.4 of its atom's shortest bond.", "The polarisation is averaged over about 0.1 eV.", "Moments that are too large can reverse the polarisation's sign, as they do in iron.", "r²SCAN puts the magnetic metals Cr, Fe and Co too low in energy beside many of their compounds, so one that has been made can seem unstable, most of all where that element is among its competing phases.", "In our tests r²SCAN made most magnetic metals' net moments too large, a few by over half. A weak moment can be several times too large, and even a large one may not be real."], "caution": "Some of these results are doubtful; see the notes after them.", "structure": {"cell": {"a": 4.215, "c": 3.037}, "sites": [["V", "2e", 0, 0.5, 0.5], ["Mo", "1a", 0, 0, 0], ["Fe", "1c", 0.5, 0.5, 0]], "relaxed_in": "r²SCAN", "starting_structure": "a calculated one from the Open Quantum Materials Database"}, "values": {"magnetic_order": "ferrimagnetic", "kind_of_order_is_decided_in_this_method": true, "net_moment_μB_per_formula_unit": 0.63, "magnetisation_T": 0.14, "site_moments_μB": {"V": -0.95, "Mo": 0.47, "Fe": 2.44}, "spin_polarisation_at_fermi_level_percent": 20, "list_of_orders": [{"order": "the ground state's order (spins opposed in all of the Fe–V pairs at 2.60 Å, none of the Fe–Fe pairs at 3.04 Å, none of the V–V pairs at 4.22 Å and none of the Fe–Fe pairs at 4.22 Å)", "energy_meV_per_magnetic_atom": 0}, {"order": "spins opposed in all of the Fe–V pairs at 2.60 Å, none of the Fe–Fe pairs at 3.04 Å, half of the V–V pairs at 4.22 Å and half of the Fe–Fe pairs at 4.22 Å (0.7 μB on only half of the V)", "energy_meV_per_magnetic_atom": 62}, {"order": "spins opposed in none of the Fe–Fe pairs at 3.04 Å and all at 4.22 Å (no moment on V and 1.8 μB on Fe)", "energy_meV_per_magnetic_atom": 74}]}, "ground_state": {"method": "r²SCAN", "program": "dft", "energy_above_hull_meV_per_atom": 39}, "notes_on_the_results": {"notes": ["By their coarse meshes of k-points, the list's energies can be several meV off.", "Another structure of this formula, one built by analogy with a form of V₂CrFe, in space group Fm-3m, lies 7 meV per atom below the crystal.", "Spins are opposed in all of the Fe–V pairs at 2.60 Å and in none of the V–V pairs at 2.98 Å.", "This is the lowest state found from 11 collinear starts. The list's distances and energies, per V or Fe atom, are from rougher runs with fewer k-points, on the structure relaxed from parallel spins. Some spins of a parallel start turned over by themselves, so there is no relaxed parallel state to compare with. The list leaves out further states, from +86 up."]}}